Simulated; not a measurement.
{"formula": "Sr2NiPd4Sb3", "space_group": "P-4m2", "property": "electric field gradients and quadrupole couplings", "method": {"name": "r²SCAN", "program": "our DFT code", "known_error": "In our tests on 74 crystals, none a known magnet or with a U, 83 quadrupole couplings lay typically 10% from the measured ones, but small ones can be far off, and in four salts with nearly degenerate d orbitals Fe's Mössbauer splittings were mostly 1.6 to 3 times too large."}, "notes": ["The gradients are for atoms at rest. Vzz is the tensor's principal value of largest size. A coupling is the size of eQVzz/h, for the isotope's tabulated quadrupole moment Q (Stone, IAEA, INDC(NDS)-0833, 2021). A site's number counts its element's sites in the structure's order.", "Spin–orbit coupling is left out, which can move the gradients at and beside Sb. In our tests it moved some heavy elements' by next to nothing, and Bi's in Bi₂Se₃ by over half.", "The gradient at Ni is less sure than the known error says. In our repeats of gradients over 0.3 × 10²¹ V/m² that passed our other checks, our DFT code's and VASP's sizes differed by over a quarter at 17 of 48 sites of Ni and 12 of 44 of Ir, against 4% of all others.", "The remaining notes are on the crystal's structure and ground state.", "r²SCAN can give a metal moments that are too large, or that the real one lacks, and can choose the wrong order."], "caution": "Some of these results are doubtful; see the notes after them.", "values": {"sites": {"Sr": {"Vzz_1e21_V_per_m2": null}, "Ni": {"Vzz_1e21_V_per_m2": 8.67, "asymmetry": 0.22, "isotope": "61Ni", "quadrupole_coupling_size_MHz": 34.0, "highest_NQR_line_MHz": 17.1}, "Pd1": {"Vzz_1e21_V_per_m2": 2.1, "asymmetry": 0.01, "isotope": "105Pd", "quadrupole_coupling_size_MHz": 33.5, "highest_NQR_line_MHz": 10.1}, "Pd2": {"Vzz_1e21_V_per_m2": 2.43, "asymmetry": 0.0, "isotope": "105Pd", "quadrupole_coupling_size_MHz": 38.8, "highest_NQR_line_MHz": 11.6}, "Pd3": {"Vzz_1e21_V_per_m2": 6.29, "asymmetry": 0.64, "isotope": "105Pd", "quadrupole_coupling_size_MHz": 100, "highest_NQR_line_MHz": 28.2}, "Sb1": {"Vzz_1e21_V_per_m2": -5.39, "asymmetry": 0.19, "Vzz_axis": "along c", "isotope": "121Sb", "quadrupole_coupling_size_MHz": 70.7, "highest_NQR_line_MHz": 21.1}, "Sb2": {"Vzz_1e21_V_per_m2": 3.03, "asymmetry": 0.19, "Vzz_axis": "along c (towards a neighbouring Pd)", "isotope": "121Sb", "quadrupole_coupling_size_MHz": 39.8, "highest_NQR_line_MHz": 11.8}}}, "structure": {"cell": {"a": 4.567, "c": 10.569}, "sites": [["Sr", "2g", 0, 0.5, 0.2452], ["Ni", "1a", 0, 0, 0], ["Pd", "1c", 0.5, 0.5, 0.5], ["Pd", "1d", 0, 0, 0.5], ["Pd", "2g", 0, 0.5, 0.8822], ["Sb", "1b", 0.5, 0.5, 0], ["Sb", "2g", 0, 0.5, 0.6328]], "relaxed_in": "r²SCAN", "starting_structure": "a calculated one from the Alexandria database"}, "ground_state": {"method": "r²SCAN", "program": "our DFT code", "energy_above_hull_meV_per_atom": 75, "magnetic_order": "antiferromagnetic", "kind_of_order_is_decided_in_this_method": false}, "notes_on_the_results": {"notes": ["In 10²¹ V/m², Vzz comes out as −0.07 (asymmetry 0.85) at Sr. That isn't given as a value, since it changes much with the k-points.", "At Sb2, a coarser mesh of k-points changes the gradient by 14%.", "By Löwdin's projections, Sb1's p orbital along the axis of Vzz holds 1.23 electrons, and the two across it 1.22 each on average; Sb2's p orbital along the axis of Vzz holds 1.14 electrons, and the two across it 1.20 each on average. These counts move charge from anions to cations, so they compare only between sites with like neighbours, and to about 0.03 electron. In our tests an imbalance of under 0.2 electron followed the gradient poorly.", "The gradient at Pd1, Pd2 and Pd3 is what is left of large parts that cancel. In our repeats of gradients over 0.3 × 10²¹ V/m² that passed our other checks, our DFT code's and VASP's sizes differed by over a quarter at 3 of 36 sites of Pd and 12 of 55 of Pt.", "At Ni, Pd1, Pd2 and Pd3, a coarser mesh of k-points may change the gradient by up to a quarter, or by 0.04 × 10²¹ V/m² where it is small.", "The gradients are those of the magnetic state, whose order, uneven filling of the orbitals or slight distortion can give a site a gradient or an asymmetry that the structure's symmetry forbids. Where it makes a site's atoms differ, the largest is given. Vzz runs from −5.39 to −5.09 at Sb1, from +2.33 to +3.03 at Sb2, from −0.07 to +0.05 at Sr and from +5.52 to +6.29 at Pd3. An NQR line leaves out the hyperfine field of that order, which would split it.", "Where the asymmetry is near 1, Vzz's sign and axis say little.", "The remaining notes are on the crystal's structure and ground state.", "The magnetic order is undecided, since the lowest states are too close to rank with confidence."]}, "run_times": {"this_property": ["Our DFT code, r²SCAN single point with electric field gradients, with its SCF unconverged, 2 runs (40 atoms, spin-polarised): 18 min (72 k-points) and 51 min (165 k-points) on 16 vCPUs (AMD EPYC).", "Our DFT code, r²SCAN single point with electric field gradients, 2 runs (40 atoms, spin-polarised): 8.6 min (72 k-points) and 59 min (165 k-points) on 16 vCPUs.", "Our DFT code, r²SCAN single point, with its SCF unconverged (40 atoms, 128 k-points, spin-polarised): 55 min on 16 vCPUs (AMD EPYC).", "Our DFT code, r²SCAN single point (40 atoms, 128 k-points, spin-polarised): 52 min on 32 vCPUs (Intel Xeon).", "Together these used 79 vCPU-hours."]}}